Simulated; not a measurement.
{"series": "dissociative adsorption, as the face changes (reaction: SiH₂Br₂(g) → SiH₂Br* + Br*; crystal: Si; cover of the other sites: H)", "what_changes": "the face", "about": "These values are gathered from the members' own records, and the series may have further members that aren't given here. A pair of members is compared in the methods that have both. The methods disagree on it if two put it in opposite orders, each by more than any stated margin, and it's otherwise too close to tell if one is within that margin. Signs are counted likewise. A percentage is null where the mean size is within the margin. Agreement between methods doesn't show that they're right.", "quantities": [{"quantity": "the barrier from the lowest earlier minimum on the surface to the saddle, in eV", "methods_and_checks": ["Plane-wave PAW DFT on slabs in VASP 6.6.1, with no zero-point terms. A learned potential proposed the structures, r²SCAN+rVV10 converged them, and any other method is a single point on those. This sort of step missed our check against measurements. Against 3 measured activation energies of hydrides' and HCl's sticking on Si(001) and Ge(001), with zero-point terms added and the lowest of our mechanisms for each, r²SCAN+rVV10 was off by 0.33 eV on average (98% of their mean size), and too low in each. On the same structures the error was 0.26 eV (77%) in HSE06-D3(BJ), 0.21 eV (62%) in rev-vdW-DF2, 0.19 eV (57%) in RPBE. An apparent activation energy of sticking is only a rough measure of the saddle's energy from the gas. These checks, and any counts of repeated searches, are from calculations in our DFT code, another code. On our DFT code's structures for 81 cases, VASP's barriers and energies differed from that code's by a mean 0.016 eV in r²SCAN+rVV10 (1.4% of their mean size), by 0.009 eV or less in HSE06-D3(BJ) and RPBE (under 1%), and by 0.031 eV in rev-vdW-DF2 (3%). In the 38 quickest of 64 cases that were repeated whole, r²SCAN+rVV10's values differed by a median 0.013 eV (1%). But three of those searches ended with another path or site, and had values up to fourfold, or 1.5 eV, apart. RPBE has no dispersion term, so can put a state that dispersion binds, as it does a large adsorbed molecule, far too high. The methods' agreement is therefore also counted without it. A value “on a cluster” is a hybrid's on the slab, corrected to the named method on a cluster that is cut from it, and so isn't independent of that hybrid's."], "members": [{"member": "(001)-2×1, at the two atoms of one dimer (bare Si and bare Si)", "r²SCAN+rVV10": 0.02, "HSE06-D3(BJ)": -0.01, "rev-vdW-DF2": 0.03, "RPBE": 0.04, "ωB97M-V on a cluster": 0.06}, {"member": "(110), at two bonded surface atoms (bare Si and bare Si)", "r²SCAN+rVV10": 0.02, "CCSD(T) on a cluster": 0.05, "HSE06-D3(BJ)": 0.0, "rev-vdW-DF2": 0.03, "RPBE": 0.03, "ωB97M-V on a cluster": 0.05}], "agreement": {"margin": 0.03, "all methods but RPBE and ωB97M-V on a cluster and CCSD(T) on a cluster": {"on_each_member's_sign": {"agree": 0, "disagree": 0, "too_close_to_tell": 2}, "on_each_pair's_order": {"agree": 0, "disagree": 0, "too_close_to_tell": 1}}, "all methods": {"on_each_member's_sign": {"agree": 0, "disagree": 0, "too_close_to_tell": 2}, "on_each_pair's_order": {"agree": 0, "disagree": 0, "too_close_to_tell": 1}}, "HSE06-D3(BJ) against r²SCAN+rVV10": {"on_each_member's_sign": {"agree": 0, "disagree": 0, "too_close_to_tell": 2}, "on_each_pair's_order": {"agree": 0, "disagree": 0, "too_close_to_tell": 1}, "mean_difference": -0.025, "mean_absolute_difference_as_percent_of_the_mean_size": null, "mean_absolute_difference_in_changes_between_members_as_percent_of_their_mean_size": null}, "rev-vdW-DF2 against r²SCAN+rVV10": {"on_each_member's_sign": {"agree": 0, "disagree": 0, "too_close_to_tell": 2}, "on_each_pair's_order": {"agree": 0, "disagree": 0, "too_close_to_tell": 1}, "mean_difference": 0.01, "mean_absolute_difference_as_percent_of_the_mean_size": null, "mean_absolute_difference_in_changes_between_members_as_percent_of_their_mean_size": null}, "RPBE against r²SCAN+rVV10": {"on_each_member's_sign": {"agree": 0, "disagree": 0, "too_close_to_tell": 2}, "on_each_pair's_order": {"agree": 0, "disagree": 0, "too_close_to_tell": 1}, "mean_difference": 0.015, "mean_absolute_difference_as_percent_of_the_mean_size": null, "mean_absolute_difference_in_changes_between_members_as_percent_of_their_mean_size": null}, "ωB97M-V on a cluster against r²SCAN+rVV10": {"on_each_member's_sign": {"agree": 0, "disagree": 0, "too_close_to_tell": 2}, "on_each_pair's_order": {"agree": 0, "disagree": 0, "too_close_to_tell": 1}, "mean_difference": 0.035, "mean_absolute_difference_as_percent_of_the_mean_size": null, "mean_absolute_difference_in_changes_between_members_as_percent_of_their_mean_size": null}}}, {"quantity": "the largest rise on the whole way from the reactants to the products, any desorption included, in eV", "methods_and_checks": ["Plane-wave PAW DFT on slabs in VASP 6.6.1, with no zero-point terms. A learned potential proposed the structures, r²SCAN+rVV10 converged them, and any other method is a single point on those. This sort of step missed our check against measurements. Against 3 measured activation energies of hydrides' and HCl's sticking on Si(001) and Ge(001), with zero-point terms added and the lowest of our mechanisms for each, r²SCAN+rVV10 was off by 0.33 eV on average (98% of their mean size), and too low in each. On the same structures the error was 0.26 eV (77%) in HSE06-D3(BJ), 0.21 eV (62%) in rev-vdW-DF2, 0.19 eV (57%) in RPBE. An apparent activation energy of sticking is only a rough measure of the saddle's energy from the gas. These checks, and any counts of repeated searches, are from calculations in our DFT code, another code. On our DFT code's structures for 81 cases, VASP's barriers and energies differed from that code's by a mean 0.016 eV in r²SCAN+rVV10 (1.4% of their mean size), by 0.009 eV or less in HSE06-D3(BJ) and RPBE (under 1%), and by 0.031 eV in rev-vdW-DF2 (3%). In the 38 quickest of 64 cases that were repeated whole, r²SCAN+rVV10's values differed by a median 0.013 eV (1%). But three of those searches ended with another path or site, and had values up to fourfold, or 1.5 eV, apart. RPBE has no dispersion term, so can put a state that dispersion binds, as it does a large adsorbed molecule, far too high. The methods' agreement is therefore also counted without it. A value “on a cluster” is a hybrid's on the slab, corrected to the named method on a cluster that is cut from it, and so isn't independent of that hybrid's."], "members": [{"member": "(001)-2×1, at the two atoms of one dimer (bare Si and bare Si)", "r²SCAN+rVV10": 0.02, "HSE06-D3(BJ)": 0.0, "rev-vdW-DF2": 0.03, "RPBE": 0.08, "ωB97M-V on a cluster": 0.06}, {"member": "(110), at two bonded surface atoms (bare Si and bare Si)", "r²SCAN+rVV10": 0.02, "CCSD(T) on a cluster": 0.05, "HSE06-D3(BJ)": 0.0, "rev-vdW-DF2": 0.03, "RPBE": 0.22, "ωB97M-V on a cluster": 0.05}], "agreement": {"margin": 0.03, "all methods but RPBE and ωB97M-V on a cluster and CCSD(T) on a cluster": {"on_each_member's_sign": {"agree": 0, "disagree": 0, "too_close_to_tell": 2}, "on_each_pair's_order": {"agree": 0, "disagree": 0, "too_close_to_tell": 1}}, "all methods": {"on_each_member's_sign": {"agree": 0, "disagree": 0, "too_close_to_tell": 2}, "on_each_pair's_order": {"agree": 0, "disagree": 0, "too_close_to_tell": 1}}, "HSE06-D3(BJ) against r²SCAN+rVV10": {"on_each_member's_sign": {"agree": 0, "disagree": 0, "too_close_to_tell": 2}, "on_each_pair's_order": {"agree": 0, "disagree": 0, "too_close_to_tell": 1}, "mean_difference": -0.02, "mean_absolute_difference_as_percent_of_the_mean_size": null, "mean_absolute_difference_in_changes_between_members_as_percent_of_their_mean_size": null}, "rev-vdW-DF2 against r²SCAN+rVV10": {"on_each_member's_sign": {"agree": 0, "disagree": 0, "too_close_to_tell": 2}, "on_each_pair's_order": {"agree": 0, "disagree": 0, "too_close_to_tell": 1}, "mean_difference": 0.01, "mean_absolute_difference_as_percent_of_the_mean_size": null, "mean_absolute_difference_in_changes_between_members_as_percent_of_their_mean_size": null}, "RPBE against r²SCAN+rVV10": {"on_each_member's_sign": {"agree": 0, "disagree": 0, "too_close_to_tell": 2}, "on_each_pair's_order": {"agree": 0, "disagree": 0, "too_close_to_tell": 1}, "mean_difference": 0.13, "mean_absolute_difference_as_percent_of_the_mean_size": null, "mean_absolute_difference_in_changes_between_members_as_percent_of_their_mean_size": null}, "ωB97M-V on a cluster against r²SCAN+rVV10": {"on_each_member's_sign": {"agree": 0, "disagree": 0, "too_close_to_tell": 2}, "on_each_pair's_order": {"agree": 0, "disagree": 0, "too_close_to_tell": 1}, "mean_difference": 0.035, "mean_absolute_difference_as_percent_of_the_mean_size": null, "mean_absolute_difference_in_changes_between_members_as_percent_of_their_mean_size": null}}}, {"quantity": "the saddle's energy from the gas, in eV", "methods_and_checks": ["Plane-wave PAW DFT on slabs in VASP 6.6.1, with no zero-point terms. A learned potential proposed the structures, r²SCAN+rVV10 converged them, and any other method is a single point on those. This sort of step missed our check against measurements. Against 3 measured activation energies of hydrides' and HCl's sticking on Si(001) and Ge(001), with zero-point terms added and the lowest of our mechanisms for each, r²SCAN+rVV10 was off by 0.33 eV on average (98% of their mean size), and too low in each. On the same structures the error was 0.26 eV (77%) in HSE06-D3(BJ), 0.21 eV (62%) in rev-vdW-DF2, 0.19 eV (57%) in RPBE. An apparent activation energy of sticking is only a rough measure of the saddle's energy from the gas. These checks, and any counts of repeated searches, are from calculations in our DFT code, another code. On our DFT code's structures for 81 cases, VASP's barriers and energies differed from that code's by a mean 0.016 eV in r²SCAN+rVV10 (1.4% of their mean size), by 0.009 eV or less in HSE06-D3(BJ) and RPBE (under 1%), and by 0.031 eV in rev-vdW-DF2 (3%). In the 38 quickest of 64 cases that were repeated whole, r²SCAN+rVV10's values differed by a median 0.013 eV (1%). But three of those searches ended with another path or site, and had values up to fourfold, or 1.5 eV, apart. RPBE has no dispersion term, so can put a state that dispersion binds, as it does a large adsorbed molecule, far too high. The methods' agreement is therefore also counted without it. A value “on a cluster” is a hybrid's on the slab, corrected to the named method on a cluster that is cut from it, and so isn't independent of that hybrid's."], "members": [{"member": "(001)-2×1, at the two atoms of one dimer (bare Si and bare Si)", "r²SCAN+rVV10": -0.48, "HSE06-D3(BJ)": -0.68, "rev-vdW-DF2": -0.51, "RPBE": 0.08, "ωB97M-V on a cluster": -0.56}, {"member": "(110), at two bonded surface atoms (bare Si and bare Si)", "r²SCAN+rVV10": -0.5, "CCSD(T) on a cluster": -0.47, "HSE06-D3(BJ)": -0.69, "rev-vdW-DF2": -0.52, "RPBE": 0.22, "ωB97M-V on a cluster": -0.57}], "agreement": {"margin": 0.03, "all methods but RPBE and ωB97M-V on a cluster and CCSD(T) on a cluster": {"on_each_member's_sign": {"agree": 2, "disagree": 0}, "on_each_pair's_order": {"agree": 0, "disagree": 0, "too_close_to_tell": 1}}, "all methods": {"on_each_member's_sign": {"agree": 0, "disagree": 2}, "on_each_pair's_order": {"agree": 0, "disagree": 0, "too_close_to_tell": 1}}, "HSE06-D3(BJ) against r²SCAN+rVV10": {"on_each_member's_sign": {"agree": 2, "disagree": 0}, "on_each_pair's_order": {"agree": 0, "disagree": 0, "too_close_to_tell": 1}, "mean_difference": -0.195, "mean_absolute_difference_as_percent_of_the_mean_size": 39.8, "mean_absolute_difference_in_changes_between_members_as_percent_of_their_mean_size": null}, "rev-vdW-DF2 against r²SCAN+rVV10": {"on_each_member's_sign": {"agree": 2, "disagree": 0}, "on_each_pair's_order": {"agree": 0, "disagree": 0, "too_close_to_tell": 1}, "mean_difference": -0.025, "mean_absolute_difference_as_percent_of_the_mean_size": 5.1, "mean_absolute_difference_in_changes_between_members_as_percent_of_their_mean_size": null}, "RPBE against r²SCAN+rVV10": {"on_each_member's_sign": {"agree": 0, "disagree": 2}, "on_each_pair's_order": {"agree": 0, "disagree": 0, "too_close_to_tell": 1}, "mean_difference": 0.64, "mean_absolute_difference_as_percent_of_the_mean_size": 130.6, "mean_absolute_difference_in_changes_between_members_as_percent_of_their_mean_size": null}, "ωB97M-V on a cluster against r²SCAN+rVV10": {"on_each_member's_sign": {"agree": 2, "disagree": 0}, "on_each_pair's_order": {"agree": 0, "disagree": 0, "too_close_to_tell": 1}, "mean_difference": -0.075, "mean_absolute_difference_as_percent_of_the_mean_size": 15.3, "mean_absolute_difference_in_changes_between_members_as_percent_of_their_mean_size": null}}}, {"quantity": "the adsorption energy, in eV", "methods_and_checks": ["Plane-wave PAW DFT on slabs in VASP 6.6.1, with no zero-point terms. A learned potential proposed the structures, r²SCAN+rVV10 converged them, and any other method is a single point on those. This sort of step missed our check against measurements. Against 3 measured activation energies of hydrides' and HCl's sticking on Si(001) and Ge(001), with zero-point terms added and the lowest of our mechanisms for each, r²SCAN+rVV10 was off by 0.33 eV on average (98% of their mean size), and too low in each. On the same structures the error was 0.26 eV (77%) in HSE06-D3(BJ), 0.21 eV (62%) in rev-vdW-DF2, 0.19 eV (57%) in RPBE. An apparent activation energy of sticking is only a rough measure of the saddle's energy from the gas. These checks, and any counts of repeated searches, are from calculations in our DFT code, another code. On our DFT code's structures for 81 cases, VASP's barriers and energies differed from that code's by a mean 0.016 eV in r²SCAN+rVV10 (1.4% of their mean size), by 0.009 eV or less in HSE06-D3(BJ) and RPBE (under 1%), and by 0.031 eV in rev-vdW-DF2 (3%). In the 38 quickest of 64 cases that were repeated whole, r²SCAN+rVV10's values differed by a median 0.013 eV (1%). But three of those searches ended with another path or site, and had values up to fourfold, or 1.5 eV, apart. RPBE has no dispersion term, so can put a state that dispersion binds, as it does a large adsorbed molecule, far too high. The methods' agreement is therefore also counted without it. A value “on a cluster” is a hybrid's on the slab, corrected to the named method on a cluster that is cut from it, and so isn't independent of that hybrid's."], "members": [{"member": "(001)-2×1, at the two atoms of one dimer (bare Si and bare Si)", "r²SCAN+rVV10": -0.5, "HSE06-D3(BJ)": -0.67, "rev-vdW-DF2": -0.54, "RPBE": 0.04, "ωB97M-V on a cluster": -0.62}, {"member": "(110), at two bonded surface atoms (bare Si and bare Si)", "r²SCAN+rVV10": -0.51, "CCSD(T) on a cluster": -0.52, "HSE06-D3(BJ)": -0.69, "rev-vdW-DF2": -0.54, "RPBE": 0.19, "ωB97M-V on a cluster": -0.62}], "agreement": {"margin": 0.03, "all methods but RPBE and ωB97M-V on a cluster and CCSD(T) on a cluster": {"on_each_member's_sign": {"agree": 2, "disagree": 0}, "on_each_pair's_order": {"agree": 0, "disagree": 0, "too_close_to_tell": 1}}, "all methods": {"on_each_member's_sign": {"agree": 0, "disagree": 2}, "on_each_pair's_order": {"agree": 0, "disagree": 0, "too_close_to_tell": 1}}, "HSE06-D3(BJ) against r²SCAN+rVV10": {"on_each_member's_sign": {"agree": 2, "disagree": 0}, "on_each_pair's_order": {"agree": 0, "disagree": 0, "too_close_to_tell": 1}, "mean_difference": -0.175, "mean_absolute_difference_as_percent_of_the_mean_size": 34.7, "mean_absolute_difference_in_changes_between_members_as_percent_of_their_mean_size": null}, "rev-vdW-DF2 against r²SCAN+rVV10": {"on_each_member's_sign": {"agree": 2, "disagree": 0}, "on_each_pair's_order": {"agree": 0, "disagree": 0, "too_close_to_tell": 1}, "mean_difference": -0.035, "mean_absolute_difference_as_percent_of_the_mean_size": 6.9, "mean_absolute_difference_in_changes_between_members_as_percent_of_their_mean_size": null}, "RPBE against r²SCAN+rVV10": {"on_each_member's_sign": {"agree": 0, "disagree": 2}, "on_each_pair's_order": {"agree": 0, "disagree": 0, "too_close_to_tell": 1}, "mean_difference": 0.62, "mean_absolute_difference_as_percent_of_the_mean_size": 122.8, "mean_absolute_difference_in_changes_between_members_as_percent_of_their_mean_size": null}, "ωB97M-V on a cluster against r²SCAN+rVV10": {"on_each_member's_sign": {"agree": 2, "disagree": 0}, "on_each_pair's_order": {"agree": 0, "disagree": 0, "too_close_to_tell": 1}, "mean_difference": -0.115, "mean_absolute_difference_as_percent_of_the_mean_size": 22.8, "mean_absolute_difference_in_changes_between_members_as_percent_of_their_mean_size": null}}}, {"quantity": "the reaction energy, in eV", "methods_and_checks": ["Plane-wave PAW DFT on slabs in VASP 6.6.1, with no zero-point terms. A learned potential proposed the structures, r²SCAN+rVV10 converged them, and any other method is a single point on those. This sort of step missed our check against measurements. Against 3 measured activation energies of hydrides' and HCl's sticking on Si(001) and Ge(001), with zero-point terms added and the lowest of our mechanisms for each, r²SCAN+rVV10 was off by 0.33 eV on average (98% of their mean size), and too low in each. On the same structures the error was 0.26 eV (77%) in HSE06-D3(BJ), 0.21 eV (62%) in rev-vdW-DF2, 0.19 eV (57%) in RPBE. An apparent activation energy of sticking is only a rough measure of the saddle's energy from the gas. These checks, and any counts of repeated searches, are from calculations in our DFT code, another code. On our DFT code's structures for 81 cases, VASP's barriers and energies differed from that code's by a mean 0.016 eV in r²SCAN+rVV10 (1.4% of their mean size), by 0.009 eV or less in HSE06-D3(BJ) and RPBE (under 1%), and by 0.031 eV in rev-vdW-DF2 (3%). In the 38 quickest of 64 cases that were repeated whole, r²SCAN+rVV10's values differed by a median 0.013 eV (1%). But three of those searches ended with another path or site, and had values up to fourfold, or 1.5 eV, apart. RPBE has no dispersion term, so can put a state that dispersion binds, as it does a large adsorbed molecule, far too high. The methods' agreement is therefore also counted without it. A value “on a cluster” is a hybrid's on the slab, corrected to the named method on a cluster that is cut from it, and so isn't independent of that hybrid's."], "members": [{"member": "(001)-2×1, at the two atoms of one dimer (bare Si and bare Si)", "r²SCAN+rVV10": -2.6, "HSE06-D3(BJ)": -2.81, "rev-vdW-DF2": -2.46, "RPBE": -1.75, "ωB97M-V on a cluster": -2.7}, {"member": "(110), at two bonded surface atoms (bare Si and bare Si)", "r²SCAN+rVV10": -2.57, "CCSD(T) on a cluster": -2.69, "HSE06-D3(BJ)": -2.79, "rev-vdW-DF2": -2.42, "RPBE": -1.47, "ωB97M-V on a cluster": -2.68}], "agreement": {"margin": 0.03, "all methods but RPBE and ωB97M-V on a cluster and CCSD(T) on a cluster": {"on_each_member's_sign": {"agree": 2, "disagree": 0}, "on_each_pair's_order": {"agree": 0, "disagree": 0, "too_close_to_tell": 1}}, "all methods": {"on_each_member's_sign": {"agree": 2, "disagree": 0}, "on_each_pair's_order": {"agree": 0, "disagree": 0, "too_close_to_tell": 1}}, "HSE06-D3(BJ) against r²SCAN+rVV10": {"on_each_member's_sign": {"agree": 2, "disagree": 0}, "on_each_pair's_order": {"agree": 0, "disagree": 0, "too_close_to_tell": 1}, "mean_difference": -0.215, "mean_absolute_difference_as_percent_of_the_mean_size": 8.3, "mean_absolute_difference_in_changes_between_members_as_percent_of_their_mean_size": 33.3}, "rev-vdW-DF2 against r²SCAN+rVV10": {"on_each_member's_sign": {"agree": 2, "disagree": 0}, "on_each_pair's_order": {"agree": 0, "disagree": 0, "too_close_to_tell": 1}, "mean_difference": 0.145, "mean_absolute_difference_as_percent_of_the_mean_size": 5.6, "mean_absolute_difference_in_changes_between_members_as_percent_of_their_mean_size": 33.3}, "RPBE against r²SCAN+rVV10": {"on_each_member's_sign": {"agree": 2, "disagree": 0}, "on_each_pair's_order": {"agree": 0, "disagree": 0, "too_close_to_tell": 1}, "mean_difference": 0.975, "mean_absolute_difference_as_percent_of_the_mean_size": 37.7, "mean_absolute_difference_in_changes_between_members_as_percent_of_their_mean_size": 833.3}, "ωB97M-V on a cluster against r²SCAN+rVV10": {"on_each_member's_sign": {"agree": 2, "disagree": 0}, "on_each_pair's_order": {"agree": 0, "disagree": 0, "too_close_to_tell": 1}, "mean_difference": -0.105, "mean_absolute_difference_as_percent_of_the_mean_size": 4.1, "mean_absolute_difference_in_changes_between_members_as_percent_of_their_mean_size": 33.3}}}]}